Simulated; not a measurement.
{"formula": "Pu3Br3Cl4", "space_group": "I-43d", "property": "relaxed structure and formation energy", "method": {"name": "r²SCAN+rVV10", "program": "dft", "known_error": "On compounds of Pa to Cm in our tests, with or without rVV10, it missed over 50 measured formation enthalpies by 0.07 to 0.08 eV per atom and 147 volumes by 2.2% on average."}, "notes": ["A learned potential took the relaxation's first steps, and DFT finished it. No distortion of lower symmetry was looked for, except any that an order of spins or orbitals brings, so the crystal may be unstable against one.", "The values with spin–orbit coupling rest on a further run, with no atom moved and the spins started along c. All the others leave it out. With Pa to Cm we haven't tested the coupling's effect on the formation energy against measurement, and it can differ much between functionals and between programs.", "The hull is built from a list of measured and predicted phases of these elements, in the same method. Most of those were relaxed by a learned potential and then loosely by DFT, which in a few left the potential's cell as it was.", "In our tests the cohesive energies of Th to Cm missed by up to 1 eV per atom.", "The density takes Pu's mass number as 244.", "The states at the Fermi level are averaged over about 0.1 eV.", "The formation energy is relative to distorted δ-Pu (not its usual form, antiferromagnetic in r²SCAN+rVV10, unlike the real metal), solid Br₂ and Cl₂ molecules.", "Our list of phases has no other structure of this formula, so none was compared.", "A partly filled 5f shell has several states in r²SCAN, and a calculation can end in one that is up to 0.1 eV per atom above the lowest, with another gap and another ranking of the magnetic orders. In our tests, r²SCAN's volumes for metals with moments on plutonium ran from 6% too small to 10% too large. In our tests, r²SCAN put plutonium's dihalides, Pu₂Cl₅ and Pu₂Br₅ 50 to 150 meV per atom below mixtures of the metal and the trihalide. That is doubtful, since a study of the phase diagram of Pu and PuCl₃ found no lower chloride (Los Alamos report LADC-5728).", "The moments on plutonium are the spins alone, without the orbital moment, which opposes the spin and is usually as large or larger. The real moments on plutonium, and their order, may be quite different, and in many such metals they vanish. With five 5f electrons plutonium's real moment is about 1 μB at most, and with six it is zero, so a larger spin here doesn't mean a larger real moment.", "Plutonium has no stable isotope, so this crystal is radioactive.", "DFT can miss strong correlation in the 5f bands of plutonium, so the real states at the Fermi level may be quite different.", "Without a U, r²SCAN+rVV10 can turn an insulating oxide or halide with moments into a metal.", "r²SCAN+rVV10 can give a metal moments that are too large, or that the real one lacks, and can choose the wrong order."], "caution": "Some of these results are doubtful; see the notes after them.", "structure": {"cell": {"a": 10.288}, "sites": [["Pu", "12a", 0.375, 0, 0.25], ["Br", "12b", 0.875, 0, 0.25], ["Cl", "16c", 0.1678, 0.1678, 0.1678]], "relaxed_in": "r²SCAN+rVV10", "before_relaxation": {"source": "a calculated one from the Alexandria database", "space_group": "I-43d", "cell": {"a": 10.369}, "sites": [["Pu", "12a", 0.375, 0, 0.25], ["Br", "12b", 0.875, 0, 0.25], ["Cl", "16c", 0.1707, 0.1707, 0.1707]]}}, "values": {"formation_energy_eV_per_atom": -2.254, "energy_above_hull_meV_per_atom": 0, "cohesive_energy_eV_per_atom": 4.33, "band_gap_eV": 0.0, "states_at_fermi_level_per_eV_per_atom": 1.19, "unenhanced_sommerfeld_coefficient_mJ_per_K2_per_mol_of_atoms": 2.8, "density_g_per_cm3": 6.79, "volume_Å3_per_atom": 27.22, "magnetic_order": "ferromagnetic", "kind_of_order_is_decided_in_this_method": true, "net_moment_μB_per_formula_unit": 17.0, "formation_energy_with_spin_orbit_eV_per_atom": -2.171, "band_gap_with_spin_orbit_eV": 0.0, "states_at_fermi_level_with_spin_orbit_per_eV_per_atom": 1.25, "dimensions_of_bonding": 3, "is_polar": false, "nearest_neighbours_Å": {"Pu–Cl": 2.87, "Pu–Br": 3.15}, "neighbours": {"Pu": "4 Cl at 2.87 Å and 4 Br at 3.15 Å [PuCl₄Br₄ triangular dodecahedron]", "Br": "4 Pu at 3.15 Å", "Cl": "3 Pu at 2.87 Å"}, "lowest_mixture_of_other_formulas": [{"formula": "Pu2Cl5", "space_group": "C2/c", "share_of_atoms": 0.56, "formation_energy_eV_per_atom": -2.505, "structure_is_from": "OQMD"}, {"formula": "Pu3Br7", "space_group": "P6_3mc", "share_of_atoms": 0.429, "formation_energy_eV_per_atom": -1.907, "structure_is_from": "Alexandria"}, {"formula": "Pu", "share_of_atoms": 0.011}], "energy_above_that_mixture_meV_per_atom": -34}, "notes_on_the_results": {"notes": ["Through its 4 Br and 4 Cl, Pu shares edges with 8 Pu, and corners with 4 Pu.", "The relaxed crystal is itself among the listed phases, one from Alexandria.", "A distortion to a lower symmetry shifts atoms by up to 0.02 Å, which is averaged out in the structure that is given."]}, "run_times": {"relaxation_and_ground_state": ["The learned potential PET-OMat, first guess at the structure, which DFT may not use (20 atoms): 9 s on 4 vCPUs (AMD EPYC).", "r²SCAN+rVV10 single point, 8 runs (20 atoms, spin-polarised): from 2.2 min to 7.3 min (both of those: 3×3×3 k-mesh, light settings) on 4 vCPUs (Intel Xeon), summing to 35 min.", "r²SCAN+rVV10 single point, 15 runs (spin-polarised): from 54 s (20 atoms, 32 k-points, light settings) to 14 min (20 atoms, 6×6×6 k-mesh) on 16 vCPUs, summing to 60 min.", "r²SCAN+rVV10 single point (40 atoms, 108 k-points, spin-polarised): 3.2 h on 32 vCPUs (Intel Xeon).", "r²SCAN+rVV10 relaxation, 3 runs (20 atoms, spin-polarised): from 4.4 min (5×5×5 k-mesh, 4 steps) to 16 min (80 k-points, 8 steps) on 16 vCPUs, summing to 26 min.", "r²SCAN+rVV10 single point, with its SCF unconverged (40 atoms, 108 k-points, spin-polarised): 21 min on 16 vCPUs (AMD EPYC).", "r²SCAN+rVV10 single point with band energies, 2 runs (20 atoms, 6×6×6 k-mesh, spin-polarised): 6.2 min (bands at 3 k-points) and 8.1 min (bands at 65 k-points) on 16 vCPUs (Intel Xeon).", "r²SCAN+rVV10 single point with density of states (20 atoms, 32 k-points, 256-point k-mesh for the density of states, spin-polarised): 4.0 min on 16 vCPUs (Intel Xeon).", "r²SCAN+rVV10+SOC single point with density of states (20 atoms, 32 k-points, 256-point k-mesh for the density of states): 36 min on 16 vCPUs (Intel Xeon).", "Together these used 149 vCPU-hours."]}}